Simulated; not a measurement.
{"property": "core-level binding energies and their shifts (XPS)", "surface": "bare Ir(111)", "species": "NH3 (ammonia), adsorbed whole. Its N is bonded to 1 Ir of the surface.", "structure_from": "r²SCAN+rVV10 in our DFT code relaxed it, after a search with a learned potential. It's the lowest structure found in which the adsorbate stays whole, and its reactions, which may lead lower, weren't searched for. In that functional it lies at -1.41 eV from the clean slab and the free adsorbate.", "series": ["Core levels after adsorption of the hydrides of C, N, O and F on bare Ir(111), changing the element", "Core levels after adsorption of the hydrides of group 15 on bare Ir(111), changing the element", "Core levels after adsorption of ammonia and the methylamines on bare Ir(111), changing the number of methyl groups", "Core levels after adsorption of ammonia and the primary amines, RNH2, on bare Ir(111), changing the group R", "Core levels after adsorption of NHx on bare Ir(111), changing the number of H", "Core levels after adsorption of NH3 on the close-packed faces of bare metals, changing the metal"], "slab": "The slab was cut from the bulk crystal, with 4 atomic layers. The lowest 2 are held at the bulk's places. Here its cell has 64 Ir, N and 3 H in all, on 1.02 nm², which makes 0.98 of the added species per nm².", "definition": "A binding energy is the energy that takes one electron out of that atom's core shell, with the other electrons relaxed and the nuclei held, as in the main line of an X-ray photoelectron spectrum (XPS). It counts from the Fermi level. For a shift from a gas, the clean face's work function is added. A shift is this line less the other, so that a positive one is a higher binding energy. Its initial-state part is the change in the depth of the shell's Kohn–Sham level without a hole, and its final-state part is the rest, which is negative where the hole is better screened. Satellites, multiplets and vibrations are left out.", "method": "Plane-wave PAW DFT in VASP 6.6.1, in r²SCAN, RPBE and PBEsol, all on that one structure, with a cutoff of 450 eV, real-space projectors, Gaussian smearing of 0.15 eV, a shifted 3×3 mesh, and the Coulomb kernel cut off across the vacuum. The PAW files are Ir, N_GW and H. Each energy is the difference of two self-consistent total energies, with and without the hole (ΔSCF). The hole is spherical and has no spin, and the rest of the core is frozen. The runs have no spin. The electron goes to the Fermi level. Our own classical correction, for a charge and its mirror image with the calculated dipole, takes out the repulsion of the hole's periodic images. Charges are Bader's, from critic2, and count the hole's own. They're only a rough guide to a shift, since a hole makes its atom's basin swell, and the border between two atoms of one element moves easily. So a species' gain of Bader electrons overstates what the hole draws from the slab, most of all where its atom is bonded to the surface. A bond here is a distance within about 0.4 Å of the sum of two covalent radii.", "scale": "The calculation gives only differences, so each functional is made to match one measured line of each element, which no shift depends on: N 1s at 405.52 eV in NH3 gas (as given by Jana and Herbert, 2023); Ir 4f7/2 at 60.8 eV from the Fermi level in iridium (as given by the X-Ray Data Booklet).", "known_errors": "Our lab check was on faces of metals, clean and with atoms or small molecules. r²SCAN missed 19 measured shifts of the substrate's own top atoms by 0.07 eV on average, or 20% of their mean size (RPBE by 0.06 eV and PBEsol by 0.06 eV), and by 0.1 at most, and had the right sign in 15 of the 15 of 0.2 eV or more. It missed 34 binding energies by 0.20 eV on average, or 0.05% (RPBE by 0.26 eV and PBEsol by 0.27 eV), and by 0.7 at most. In a change of those from one species or surface to another it missed by 0.29 eV, or 23% of the changes' mean size. That met our own marks. On the molecules by which we chose the PAW files, r²SCAN's shifts differed on average from those of all-electron PySCF, whose whole core relaxes, by 0.04 eV for N (1%; 8 molecules; 0.02 eV in the final-state part alone). No all-electron calculation has tested the frozen core of Ir. In tests on Al, Cu or Ru, a line moved by 0.02 eV on average and 0.07 at most with the holes twice as far apart, at the same coverage (6 holes, in PBEsol); by 0.01 eV on average and 0.02 at most with a finer k-mesh (6 holes, in PBEsol); by 0.04 eV on average and 0.14 at most with a cutoff of 600 eV and exact projectors (6 holes, in r²SCAN). At the top of a tall species the holes' distance moved one by 0.11 eV. No thicker slab of a metal was tested. No shift of a surface species from a free molecule was checked against measurements, and such a one also has the error of the face's vacuum level. The lines are for this coverage, and include the field of the species in the other cells. In three PBEsol tests outside metals, a quarter of the coverage moved a line by 0.14 to 0.37 eV, or 14 to 27% of the species' change to the vacuum level. A line also depends on its structure: bonds 0.02 Å shorter moved one molecule's Hf 4f by 0.22 eV.", "substrate": {"about": "Its own lines are of a hole in a supercell of 64 atoms of the bulk crystal, at the slab's calculated lattice. The scales' crystals have lattices of their own, so even a pure metal's line can differ a little from the one that sets its scale.", "binding_energy_eV": {"Ir 4f7/2": {"r²SCAN": 60.81, "RPBE": 60.81, "PBEsol": 60.81}}, "clean_face's_work_function_eV": {"r²SCAN": 5.56, "RPBE": 5.35, "PBEsol": 5.64}, "work_function_with_the_species_in_r²SCAN_eV": 4.53}, "lines": [{"line": "N 1s", "atom": "N1", "which_is": "N in NH3, bonded to 3 H, and to Ir of the surface", "atoms_like_it_with_itself": 1, "bond_lengths_ang": {"H": [1.02, 1.02, 1.02], "surface Ir": [2.14]}, "height_over_the_clean_face's_outermost_heavy_atom_ang": 2.2, "binding_energy_eV": {"r²SCAN": 400.11, "RPBE": 400.12, "PBEsol": 400.06}, "shifts": [{"from": "free NH3's N bonded to 3 H", "eV": {"r²SCAN": 0.15, "RPBE": -0.05, "PBEsol": 0.19}, "initial-state_part_in_r²SCAN_eV": 3.74, "final-state_part_in_r²SCAN_eV": -3.59}], "in_r²SCAN": {"bader_charge_without_and_with_the_hole_e": [-1.19, -1.31], "species'_gain_of_bader_electrons_with_the_hole": 0.47, "correction_for_the_hole's_images_already_included_eV": -0.02}}, {"line": "Ir 4f7/2", "atom": "Ir2", "which_is": "surface Ir bonded to 9 Ir, and to N of the species", "atoms_like_it_with_itself": 1, "bond_lengths_ang": {"Ir": "2.72 to 2.74", "species N": [2.14]}, "height_over_the_clean_face's_outermost_heavy_atom_ang": 0.1, "binding_energy_eV": {"r²SCAN": 60.74, "RPBE": 60.72, "PBEsol": 60.73}, "shifts": [{"from": "the substrate's own line", "eV": {"r²SCAN": -0.07, "RPBE": -0.09, "PBEsol": -0.08}, "initial-state_part_in_r²SCAN_eV": -0.17, "final-state_part_in_r²SCAN_eV": 0.1}], "in_r²SCAN": {"bader_charge_without_and_with_the_hole_e": [0.12, -0.04], "correction_for_the_hole's_images_already_included_eV": 0.0}}], "agreement_of_the_functionals": {"shifts_whose_sign_they_agree_on": 0, "shifts_whose_sign_they_disagree_on": 0, "other_shifts_within_0.1_eV_of_zero_in_one_or_more": 2, "their_mean_span": "0.12 eV, or 112% of the shifts' mean size"}, "clean_face's_top_atoms'_binding_energies_in_r²SCAN_eV": ["Ir bonded to 9 Ir, 0.0 Å deep: 60.34", "Ir bonded to 12 Ir, 2.2 Å deep: 60.96"], "structure": {"about": "In Å, with z along the outward normal. The atoms with lines are numbered, and the rest of the species and the slab's nearest atoms follow.", "cell_ang": [[10.844, 0.0, 0.0], [-5.422, 9.391, 0.0], [0.0, 0.0, 20.0]], "atoms": ["N1 0.00 0.00 0.00", "Ir2 0.00 0.00 -2.14", "H 0.80 0.52 0.34", "H 0.05 -0.95 0.34", "H -0.85 0.43 0.34", "Ir 0.00 -1.56 -4.37", "Ir -1.34 0.78 -4.37", "Ir 1.35 0.78 -4.37", "Ir 1.37 -2.37 -2.22", "Ir 1.36 2.37 -2.23", "Ir 2.74 0.00 -2.22", "Ir -1.37 -2.36 -2.23", "Ir -1.36 2.37 -2.22", "Ir -2.73 -0.01 -2.22"]}, "run_times": ["the ground state of a slab in VASP, in PBEsol and then RPBE and then r²SCAN (68 atoms): 2,000 s on 16 vCPUs (Intel Xeon).", "a core hole of a slab in VASP, in PBEsol and then RPBE and then r²SCAN, 2 runs (68 atoms): 1,535 to 1,718 s each on 16 vCPUs (AMD EPYC, Intel Xeon)."]}